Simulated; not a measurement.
{"fragment": "Ni(iPr-amd)2", "formula": "NiC16H34N4", "covered_by": "I*, 6 in the cell, or 3.9 a nm²", "abbreviations": {"iPr-amd": "N,N'-diisopropylacetamidinate, C8H17N2"}, "face": "NiSi(111)", "about": "Part of a network of reactions for the thermal atomic layer deposition of NiSi on itself. The slab was cut from the crystal at rev-vdW-DF2's lattice (a = 5.156, b = 3.364, c = 5.600 Å), and is 8.2 Å thick, with its lowest 57% of atoms held and Ni and Si outermost. In rev-vdW-DF2 it had the lowest surface energy, by only 1 to 3%, of 39 endings of 9 low-index faces that aren't polar, each in its smallest cell, at chemical potentials midway between those of the film's equilibria with its two neighbouring solids. In rev-vdW-DF2's tests of this slab with Cl, CO and an adatom, a finer k-mesh than the energies' moved an energy of adsorption by up to 0.01 eV (0.8%), a wider cell (where the site was the same) by 0.009 eV (0.7%), and more held layers by 0.03 eV (2.3%), where the percentages are of those energies' mean size.", "method": "Plane-wave PAW DFT in our DFT code. rev-vdW-DF2 made the structures and vibrations, from starts that learned potentials proposed, and r²SCAN+rVV10, optB88-vdW and RPBE are single points on those structures. optB88-vdW is close kin to rev-vdW-DF2, so their agreement shows little. RPBE has no dispersion, so it binds large fragments too weakly, to the slab and to each other. A star marks what is adsorbed. Energies are electronic, with no zero-point energy unless they say so. PET-MAD ran with D3 dispersion. The slab is Ni56Si64, with its lowest 68 atoms held, in a cell of 1.54 nm² by 30 Å, with a dipole correction. Its k-mesh is 2×2 shifted for structures and 3×3 shifted for energies, which are extrapolated from a Gaussian smearing of 0.2 eV. Each energy had a search for lower electronic states. rev-vdW-DF2's also tested for a magnet, and the other methods have spin only where it found one. In a bond or a structure the slab's atoms are marked (s) and the layer's (l), and z is from the slab's highest atom under the layer alone. Atoms count as bonded within 1.22 times the sum of their covalent radii plus 0.1 Å, and hollows of different stacking aren't told apart. Wavenumbers are with the slab held still, so by the reduced mass the stretch of a bond to one of its atoms is too low, by up to about half where that atom is much the lighter. The layer is held still too, so the stretch of a heavy atom's bond to one of its light atoms can be several times too low. The layer's copies are spectators, and whatever the equation names is added to them. Every structure has that same count, which stay whole on the slab but are arranged anew, and its energy is taken against the layer alone, as its own search arranged it, which needn't be the lowest way. What is added can squeeze the spectators into the rest of a small cell, which can cost more than on a wide face at this coverage. Only a metal atom that is added, bare or in a complex, may bond to spectators, and not if one of its ligands is their like. Any other bond to one counts as another species, and so as another step. Whether such a layer would form, or last at a process's temperature, isn't tested here.", "the_layer_alone_in_rev-vdW-DF2": {"copies_by_their_bonds": {"I to 1 Si": 4, "I to 1 Ni and 1 Si": 2}}, "known_errors": ["Against 9 binding energies of H, O and small molecules on Ru, Rh and Ir, derived from measurements, the mean absolute error was 0.33 eV (29% of the mean size) in rev-vdW-DF2, 0.49 (43%) in r²SCAN+rVV10, 0.33 (29%) in optB88-vdW and 0.29 (25%) in RPBE. In rev-vdW-DF2, all of them were too strong. RPBE's error is mostly that of NH₃ and two alkanes, which it binds too weakly or not at all. In rev-vdW-DF2, 7 differences between them of over 0.2 eV (0.61 on average) were 25% off, and 100% had the right sign. So rev-vdW-DF2 missed our pass mark (0.2 eV and 25%, with differences under 50% off and 85% right in sign). Trends between faces are barely tested. No measured case had a halogen, a precursor or a large ligand, or was on Mo or a compound.", "In all 26 whole reactions that were checked against tabulated enthalpies (of metal halides, carbonyls and RuO₄), all four methods put the way from the gaseous precursor to the film too far uphill, by a mean 1.6 to 1.9 eV a molecule (47% to 57% of the mean size). Their spread doesn't show this error, and how it's shared among the steps is unknown.", "That check is of clean faces. Among spectators only two values were checked, water's binding among O on Ru and CO's barrier to burning among O on Rh (with 0.44 of a layer, against the measured 0.5), and the mean absolute error was 0.18 eV (20% of the mean size) in rev-vdW-DF2, 0.33 (37%) in r²SCAN+rVV10, 0.18 (21%) in optB88-vdW and 0.27 (30%) in RPBE. These are too few for a pass.", "A lower arrangement may exist. A fragment that is no step's reactant has seldom had such a start.", "Of 161 random states and tops on covered faces, a search twice as long from another seed found one lower by over 0.1 eV for 29 (18%), by 1.12 eV at most, and only a higher one for 25. It found one for 1 of the 2 that had none.", "In 14 random cases with no spin in the narrower cells, VASP's r²SCAN+rVV10 gave the saddles' heights over their two ends within 0.008 eV of this program's on average (1.0% of their mean size), and 0.04 eV at worst."], "search": "The learned potential PET-MAD relaxed 56 starts, and then 64 changes to the lowest. The starts brought the free molecule down onto the layer or into a hole in it, or took its poses from the clean face, so a lower form may lie behind a barrier. Another learned potential relaxed the lowest again. DFT relaxed 4 of the proposed structures.", "reaction": "Ni(iPr-amd)2(g) → Ni(iPr-amd)2*", "its_energy_eV": {"covered": {"rev-vdW-DF2": -1.43, "r²SCAN+rVV10": -1.57, "optB88-vdW": -1.8, "RPBE": 0.53, "range": "2.33 eV, 175% of their mean size (0.37 eV without RPBE)", "signs": "differ, but only by RPBE's"}, "clean": {"rev-vdW-DF2": -3.56, "r²SCAN+rVV10": -3.88, "optB88-vdW": -3.8, "RPBE": -0.1}}, "rise_from_the_clean_face_eV": {"rev-vdW-DF2": 2.14, "r²SCAN+rVV10": 2.31, "optB88-vdW": 2.0, "RPBE": 0.63, "range": "1.68 eV, 95% of their mean size (0.31 eV without RPBE)", "signs": "agree"}, "entrance": "PET-MAD pressed the molecule through the layer onto the slab and lifted it off in several ways, and DFT relaxed only the highest point of the lowest one or two, with the height of its centre held and springs that keep its bonds from stretching far, which can raise it. A point whose layer then moved by over 0.8 Å is passed over, so the easiest way in may be lower. It lay 2.2 Å from the slab, and at -0.08 eV against the free molecule in rev-vdW-DF2. So no clear barrier over the gas was seen, but the potential may hide one further in. The layer moved by up to 0.5 Å in that relaxation, so a point further in may lie higher.", "in_rev-vdW-DF2": {"bonded": "it lies clear of the slab", "bonded_on_the_clean_face": "Ni to 2 Ni and 3 Si; N to 1 Si (×2)", "bonds_to_the_slab_Å": "none, and the nearest contact is 3.19 Å", "own_bonds_Å": {"C2–C6": 1.5, "Ni1–N7": 1.9, "C6–N7": 1.33, "N7–C8": 1.46, "C8–C10": 1.53, "C8–C14": 1.53, "Ni1–N18": 1.9, "C6–N18": 1.33, "N18–C19": 1.45, "C19–C21": 1.53, "C19–C25": 1.53, "Ni1–C33": 2.35, "C29–C33": 1.5, "Ni1–N34": 1.9, "C33–N34": 1.34, "N34–C35": 1.46, "C35–C37": 1.54, "C35–C41": 1.53, "Ni1–N45": 1.9, "C33–N45": 1.33, "N45–C46": 1.46, "C46–C48": 1.53, "C46–C52": 1.53}, "bader_charge_e": 0.27, "bader_charges_e": {"Ni1": 0.91, "C2": 0.01, "C6": 1.02, "N7": -1.11, "C8": 0.39, "C10": 0.0, "C14": 0.02, "N18": -1.12, "C19": 0.39, "C21": 0.03, "C25": 0.02, "C29": 0.01, "C33": 1.02, "N34": -1.12, "C35": 0.39, "C37": 0.03, "C41": 0.02, "N45": -1.11, "C46": 0.39, "C48": 0.03, "C52": 0.01}, "work_function_eV": {"the_layer_alone": 4.93, "with_it": 4.02}, "moment_of_the_cell_μB": 0.36, "wavenumbers_cm-1": "31 36 39 47 50 54 61 65 70 71 73 87 99 106 118 123 130 133 142 154 165 172 179 197 201 210 214 220 231 235 238 249 257 266 284 292 304 317 378 387 390 396 411 421 429 449 463 474 505 516 526 529 541 665 672 787 799 816 825 861 862 894 897 899 901 912 917 919 920 922 923 995 996 1002 1004 1058 1061 1105 1106 1107 1110 1115 1119 1141 1145 1153 1154 1190 1196 1295 1296 1308 1311 1313 1321 1327 1330 1338 1343 1344 1345 1345 1347 1360 1362 1365 1367 1403 1410 1419 1419 1424 1425 1426 1427 1431 1435 1436 1437 1438 1442 1442 1447 1449 1452 1452 1457 1474 1491 1506 1509 2909 2914 2933 2935 2936 2939 2940 2945 2945 2948 2949 2951 2978 2979 2998 2999 3001 3002 3005 3006 3009 3011 3012 3013 3014 3015 3016 3018 3019 3025 3027 3043 3075 3081", "to_the_nearest_spectators_Å": ["H26–I(l) 3.11", "H32–I(l) 3.22", "H12–I(l) 3.36"], "structure_Å": "Ni1 0.00 0.00 5.44; C2 3.77 0.46 4.75; H3 4.39 0.07 5.57; H4 4.04 1.50 4.57; H5 4.02 -0.12 3.84; C6 2.31 0.32 5.06; N7 1.34 1.21 4.84; C8 1.44 2.55 4.27; H9 0.41 2.89 4.16; C10 2.04 2.57 2.86; H11 1.49 1.89 2.19; H12 1.97 3.59 2.45; H13 3.10 2.28 2.84; C14 2.14 3.54 5.21; H15 3.21 3.30 5.34; H16 2.07 4.55 4.80; H17 1.67 3.52 6.21; N18 1.73 -0.77 5.58; C19 2.43 -1.99 5.96; H20 3.50 -1.85 5.72; C21 2.32 -2.21 7.47; H22 1.27 -2.29 7.78; H23 2.76 -1.36 8.02; H24 2.84 -3.13 7.77; C25 1.96 -3.20 5.15; H26 2.11 -3.03 4.08; H27 2.52 -4.09 5.44; H28 0.89 -3.40 5.31; C29 -3.79 -0.63 5.68; H30 -4.29 0.02 6.41; H31 -4.03 -1.67 5.93; H32 -4.22 -0.41 4.69; C33 -2.31 -0.38 5.68; N34 -1.33 -1.22 6.03; C35 -1.43 -2.59 6.51; H36 -0.40 -2.88 6.73; C37 -2.19 -2.69 7.84; H38 -2.09 -3.71 8.25; H39 -1.78 -1.98 8.57; H40 -3.26 -2.48 7.73; C41 -1.95 -3.57 5.45; H42 -1.41 -3.45 4.50; H43 -1.82 -4.61 5.80; H44 -3.02 -3.43 5.24; N45 -1.74 0.76 5.30; C46 -2.45 1.89 4.71; H47 -3.53 1.71 4.85; C48 -2.12 3.19 5.45; H49 -2.40 3.11 6.51; H50 -2.66 4.03 5.01; H51 -1.04 3.41 5.41; C52 -2.20 1.98 3.21; H53 -2.54 1.06 2.70; H54 -2.75 2.83 2.77; H55 -1.13 2.11 2.98; I(l) 4.53 -3.44 2.17; I(l) -4.36 -2.65 2.38; I(l) -0.59 5.76 2.38"}, "notes": ["Ni(iPr-amd)2* is bound differently on the clean face (Ni to 2 Ni and 3 Si; N to 1 Si (×2)), so the two faces' values are of unlike states."], "run_times": ["a search for a fragment's layers with the learned potential PET-MAD (136 atoms): 3,030 s on 16 vCPUs (AMD EPYC).", "anneals by molecular dynamics, and relaxations with a learned potential, and not DFT (126 atoms): 107 s on one shared H100.", "relaxations with a learned potential, and not DFT, 2 runs (126 to 181 atoms): 1 to 2 s each on one shared H100.", "rev-vdW-DF2 relaxation of a slab in our DFT code, 8 runs (126 to 181 atoms): 106 to 1,750 s each on 16 vCPUs (AMD EPYC, Intel Xeon).", "rev-vdW-DF2 single point on a slab in our DFT code, with a search for lower electronic states, 3 runs (126 atoms): 74 to 2,286 s each on 16 vCPUs (AMD EPYC, Intel Xeon).", "a search for a fragment's poses with the learned potential PET-MAD (175 atoms): 8,866 s on 16 vCPUs (Intel Xeon).", "a search for a fragment's poses among spectators with the learned potential PET-MAD (181 atoms): 2,799 s on 16 vCPUs (AMD EPYC).", "a search for spectators' places around a held fragment with the learned potential PET-MAD (181 atoms): 343 s on 16 vCPUs (AMD EPYC).", "r²SCAN+rVV10 single point on a slab in our DFT code, with a search for lower electronic states, 2 runs (126 to 181 atoms): 354 to 509 s each on 16 vCPUs (AMD EPYC, Intel Xeon).", "optB88-vdW single point on a slab in our DFT code, with a search for lower electronic states, 2 runs (126 to 181 atoms): 275 to 494 s each on 16 vCPUs (Intel Xeon).", "RPBE single point on a slab in our DFT code, with a search for lower electronic states, 2 runs (126 to 181 atoms): 74 to 173 s each on 16 vCPUs (AMD EPYC, Intel Xeon).", "rev-vdW-DF2 single point on a slab in our DFT code, with a search for lower electronic states, 2 runs (181 atoms): 426 to 729 s each on 32 vCPUs (AMD EPYC, Intel Xeon).", "rev-vdW-DF2 force constants of an adsorbate by finite differences in our DFT code, 10 runs (181 atoms): 1,806 to 5,134 s each on 16 vCPUs (AMD EPYC, Intel Xeon).", "r²SCAN+rVV10 single point on a slab in our DFT code, with a search for lower electronic states (181 atoms): 730 s on 32 vCPUs (AMD EPYC).", "optB88-vdW single point on a slab in our DFT code, with a search for lower electronic states (181 atoms): 375 s on 32 vCPUs (AMD EPYC).", "RPBE single point on a slab in our DFT code, with a search for lower electronic states (181 atoms): 706 s on 32 vCPUs (Intel Xeon).", "rev-vdW-DF2 relaxation with a molecule's height held in our DFT code, with the learned potential PET-MAD choosing the steps, 2 runs (181 atoms): 706 to 913 s each on 16 vCPUs (AMD EPYC)."]}